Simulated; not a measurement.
{"formula": "BaCu4Si2", "space_group": "Cmmm", "property": "relaxed structure and formation energy", "method": {"name": "r²SCAN", "program": "dft", "known_error": "On alloys and other crystals with few anions or none in our tests, it missed measured formation enthalpies by 0.05 eV per atom and volumes by 1.5% on average. Its competing phases and elements may have used any of our builds. Put on one zero, their energies agreed within 0.13 meV per atom in nine of ten, but about one magnetic run in fifty ended in another state."}, "notes": ["A learned potential took the relaxation's first steps, and DFT finished it. No distortion of lower symmetry was looked for, except any that an order of spins or orbitals brings, so the crystal may be unstable against one.", "The hull is built from a list of measured and predicted phases of these elements, in the same method. Most of those were relaxed by a learned potential and then loosely by DFT, which in a few left the potential's cell as it was.", "In our tests the cohesive energies of 22 transition metals missed by 0.4 eV per atom on average, and a compound carries its elements' errors in proportion.", "The states at the Fermi level are averaged over about 0.1 eV.", "A label such as Cu1 counts that element's sites, in the structure's order.", "The formation energy is relative to bcc Ba, fcc Cu and diamond Si.", "Our list of phases has no other structure of this formula, so none was compared."], "values": {"formation_energy_eV_per_atom": -0.179, "energy_above_hull_meV_per_atom": 79, "cohesive_energy_eV_per_atom": 4.03, "band_gap_eV": 0.0, "states_at_fermi_level_per_eV_per_atom": 0.39, "unenhanced_sommerfeld_coefficient_mJ_per_K2_per_mol_of_atoms": 0.92, "density_g_per_cm3": 5.93, "volume_Å3_per_atom": 17.9, "magnetic_order": "none", "dimensions_of_bonding": 3, "is_polar": false, "nearest_neighbours_Å": {"Cu–Si": 2.33, "Ba–Si": 3.46}, "neighbours": {"Ba": "8 Si at 3.46 Å, 8 Cu (4 at 3.54 and 4 at 3.58 Å) and 4 Ba (2 at 4.13 and 2 at 4.18 Å)", "Cu1": "2 Si at 2.34 Å, 8 Cu (4 at 2.56 and 4 at 2.94 Å) and 2 Ba at 3.54 Å", "Cu2": "3 Si (2 at 2.33 and 1 at 2.52 Å), 8 Cu (2 at 2.52, 2 at 2.56 and 4 at 2.94 Å) and 2 Ba at 3.58 Å", "Si": "5 Cu (2 at 2.33, 2 at 2.34 and 1 at 2.52 Å) and 4 Ba at 3.46 Å"}, "shortest_distances_of_other_pairs_Å": {"Si–Si": 3.66}, "lowest_mixture_of_other_formulas": [{"formula": "BaCu9Si4", "space_group": "I4/mcm", "share_of_atoms": 0.4, "formation_energy_eV_per_atom": -0.218, "structure_is_from": "the Materials Project"}, {"formula": "Ba2CuSi3", "space_group": "Fddd", "share_of_atoms": 0.343, "formation_energy_eV_per_atom": -0.499, "structure_is_by_analogy": true}, {"formula": "Cu", "share_of_atoms": 0.257}], "energy_above_that_mixture_meV_per_atom": 79}, "structure": {"cell": {"a": 4.132, "b": 14.507, "c": 4.182}, "sites": [["Ba", "2a", 0, 0, 0], ["Cu", "4i", 0, 0.3018, 0], ["Cu", "4j", 0, 0.2006, 0.5], ["Si", "4j", 0, 0.374, 0.5]], "relaxed_in": "r²SCAN", "before_relaxation": {"source": "a calculated one from the Alexandria database", "space_group": "Cmmm", "cell": {"a": 4.218, "b": 13.859, "c": 4.288}, "sites": [["Ba", "2a", 0, 0, 0], ["Cu", "4i", 0, 0.3059, 0], ["Cu", "4j", 0, 0.1981, 0.5], ["Si", "4j", 0, 0.3807, 0.5]]}}, "notes_on_the_results": {"notes": ["No lower state came from starting with parallel or opposed spins."]}, "run_times": {"relaxation_and_ground_state": ["The learned potential PET-MAD, first guess at the structure, which DFT may not use (7 atoms): 16 s on 4 vCPUs (AMD EPYC).", "r²SCAN single point, 10 runs: from 14 s (7 atoms, 72 k-points, spin-polarised) to 57 s (14 atoms, 135 k-points, spin-polarised, light settings) on 4 vCPUs (Intel Xeon), summing to 4.4 min.", "r²SCAN single point, 3 runs (14 atoms, 144 k-points, spin-polarised, light settings): 19 to 21 s each on 16 vCPUs (Intel Xeon), summing to 60 s.", "r²SCAN relaxation (7 atoms, 336 k-points, 6 steps): 15 s on 16 vCPUs (Intel Xeon).", "r²SCAN single point with band energies (7 atoms, 336 k-points, bands at 302 k-points): 10 s on 16 vCPUs (Intel Xeon).", "Together these used 41 vCPU-minutes."]}}